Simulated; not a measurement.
{"formula": "Ga2CrS4", "space_group": "P-1", "property": "magnetocrystalline anisotropy and orbital moments", "method": {"name": "r²SCAN with spin–orbit coupling, in the projected form, by second variation", "program": "dft", "known_error": "Our tests hardly cover such a crystal, and so don't give its error. r²SCAN has no unique form for spins that can tilt. On 60 random magnets with small cells, in the DFT code but with older PAW data and coarser k-meshes, the spin–orbit part in its multicollinear form, which we trust less, differed from the projected form's by a median of 21%, and had the other sign for 6. In the projected form, second variation came within 10% of self-consistent runs for 56 of the 58 of those that had both."}, "notes": ["These values belong to the calculated collinear order, which may well not be the real one, and another order would have others.", "None of the insulators with first-row d³ or high-spin d⁵ ions that we set against measurement had a measured anisotropy over 0.3 meV per magnetic atom. Where the calculated one was larger, PBE and r²SCAN have differed by as much as a factor of two or three.", "The remaining notes are on the crystal's structure and ground state.", "The crystal's structure is within 0.1 Å of space group C2/m.", "r²SCAN+rVV10 can choose the wrong magnetic order, or give one to a crystal that really has none."], "caution": "Some of these results are doubtful; see the notes after them.", "values": {"anisotropy_constant_MJ_per_m3": 0.35, "anisotropy_energy_meV_per_magnetic_atom": 0.31, "easy_axis": "[0.57 1 −0.16]", "hard_axis": "[1 −0.31 −0.08]", "direction_is_clear_of_the_known_error": null, "orbital_moments_μB": {"spins along [0.57 1 −0.16]": {"Cr": -0.024}, "spins along [0.99 1 0.41]": {"Cr": -0.009}}}, "structure": {"cell": {"a": 3.61, "b": 3.656, "c": 12.233, "alpha": 93.98, "beta": 90.05, "gamma": 119.01}, "sites": [["Ga", "2i", 0.3655, 0.73, 0.7122], ["Cr", "1a", 0, 0, 0], ["S", "2i", 0.3135, 0.6326, 0.3703], ["S", "2i", 0.3378, 0.6689, 0.8912]], "relaxed_in": "r²SCAN+rVV10", "starting_structure": "a calculated one from the Materials Project"}, "ground_state": {"method": "r²SCAN+rVV10", "program": "dft", "energy_above_hull_meV_per_atom": 62, "magnetic_order": "antiferromagnetic", "kind_of_order_is_decided_in_this_method": false}, "notes_on_the_results": {"notes": ["In the calculated order, spins are opposed in all of the Cr–Cr pairs at 3.61 Å and in all at 3.66 Å. The real crystal's pattern can be another.", "These values may be far off, even in sign, since it is an insulator whose Cr has 4 of one spin's d orbitals, and none of the other's, over 80% full.", "Spin–orbit coupling is added to the collinear state by second variation. In r²SCAN the spin moments within atomic spheres are Cr ±3.28 μB. Without spin–orbit coupling, and on a rough k-mesh, the gap is about 0.2 eV.", "The easiest direction comes out as [0.57 1 −0.16]. Spins along [0.99 1 0.41] cost 0.311 meV per magnetic atom more, and along [1 −0.31 −0.08], the hardest, 0.399. The barrier between the first two is K = 0.354 MJ/m³, to within about 0.001 from the k-points and their smearing. In our tests on insulators semilocal functionals have missed by as much as this K, so which direction is easiest is in some doubt.", "In meV per magnetic atom, the energy along [0.99 1 0.41] less that along [0.57 1 −0.16] is made of +0.312 from spin–orbit coupling in second variation and −0.001 from the dipolar fields between the atoms (without a sample's shape). Half the change in each element's spin–orbit energy is Ga −0.005, Cr +0.335, S −0.015. That splits what two elements cause together equally between them, and would add up to the first part if second order were exact.", "Orbital moments are means over a site's atoms, projected on orthogonalised (Löwdin) atomic orbitals, in second variation, and positive where parallel to the atom's spin.", "The dipolar part is summed over the spin density of the run without spin–orbit coupling. It leaves out each atom's field on itself, taking an atom to be all the points that lie nearest to it. With touching spheres as the atoms, it would be +0.002 meV per magnetic atom, in place of −0.001.", "In its projected form, r²SCAN sees the spin density only along the direction that is being tested, so a tilt of the spins away from that direction has no exchange field.", "The finest k-mesh has 480 points, with a smearing of 0.05 eV. The directions are compared by their free energies at that smearing. The PAW data and the cutoff, of 528 eV, are the defaults of the DFT code.", "The anisotropy is for 0 K, and includes the dipolar energy. We haven't tested the orbital moments against measurements. The anisotropy belongs to the distorted crystal, and can be quite different in space group P-3m1, with which the relaxation began.", "The remaining notes are on the crystal's structure and ground state.", "The crystal's relaxation began in space group P-3m1 with 7 atoms in the primitive cell, and didn't keep that symmetry.", "Learned potentials relaxed some other structures of this formula and put them higher, and DFT didn't calculate them, so one may still be lower.", "The magnetic order is undecided, since the states that were compared may fill their orbitals differently.", "Calculated moments can open a gap as narrow as this crystal's in one that is really a metal, as r²SCAN's do in TaSe₂, though a real gap may also be wider."]}, "run_times": {"this_property": ["r²SCAN single point (14 atoms, 60 k-points, spin-polarised): 14 s on 4 vCPUs (Intel Xeon).", "NumPy and SciPy, dipolar sum over the spin density: 6 s on 4 vCPUs (Intel Xeon).", "r²SCAN single point with force-theorem magnetic anisotropy, continued from the converged state, 2 runs (14 atoms, 60 k-points, spin-polarised): 56 s and 3.5 min (480-point k-mesh for the non-self-consistent bands) on 4 vCPUs (Intel Xeon).", "Together these used 19 vCPU-minutes."]}}